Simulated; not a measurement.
{"formula": "LaYGa4", "space_group": "P6/mmm", "property": "relaxed structure and formation energy", "method": {"name": "r²SCAN", "program": "dft", "known_error": "On alloys and other crystals with few anions or none in our tests, it missed measured formation enthalpies by 0.05 eV per atom and volumes by 1.5% on average. Its competing phases and elements may have used any of our builds. Put on one zero, their energies agreed within 0.13 meV per atom in nine of ten, but about one magnetic run in fifty ended in another state."}, "notes": ["The hull is built from a list of measured and predicted phases of these elements, in the same method. Most of those were relaxed by a learned potential and then loosely by DFT, which in a few left the potential's cell as it was.", "In our tests the cohesive energies of 22 transition metals missed by 0.4 eV per atom on average, and a compound carries its elements' errors in proportion.", "The states at the Fermi level are averaged over about 0.1 eV.", "The formation energy is relative to double hcp La, hcp Y (ferromagnetic in r²SCAN, unlike the real metal; the moments lower that metal by about 40 meV per Y atom) and α-Ga."], "values": {"formation_energy_eV_per_atom": -0.794, "energy_above_hull_meV_per_atom": 3, "cohesive_energy_eV_per_atom": 4.03, "band_gap_eV": 0.0, "states_at_fermi_level_per_eV_per_atom": 0.41, "unenhanced_sommerfeld_coefficient_mJ_per_K2_per_mol_of_atoms": 0.96, "density_g_per_cm3": 6.28, "volume_Å3_per_atom": 22.34, "magnetic_order": "none", "dimensions_of_bonding": 3, "is_polar": false, "nearest_neighbours_Å": {"Ga–Ga": 2.44, "Y–Ga": 3.19, "La–Ga": 3.33}, "neighbours": {"La": "12 Ga at 3.33 Å", "Y": "12 Ga at 3.19 Å", "Ga": "3 Ga at 2.44 Å, 3 Y at 3.19 Å and 3 La at 3.33 Å"}, "lowest_mixture_of_other_formulas": [{"formula": "LaGa2", "space_group": "P6/mmm", "share_of_atoms": 0.5, "formation_energy_eV_per_atom": -0.819, "structure_is_from": "the Materials Project"}, {"formula": "YGa2", "space_group": "P6/mmm", "share_of_atoms": 0.5, "formation_energy_eV_per_atom": -0.773, "structure_is_from": "the Materials Project"}], "energy_above_that_mixture_meV_per_atom": 3}, "structure": {"cell": {"a": 4.231, "c": 8.645}, "sites": [["La", "1a", 0, 0, 0], ["Y", "1b", 0, 0, 0.5], ["Ga", "4h", "1/3", "2/3", 0.2619]], "relaxed_in": "r²SCAN", "before_relaxation": {"source": "a calculated one from the Open Quantum Materials Database", "space_group": "P6/mmm", "cell": {"a": 4.318, "c": 8.009}, "sites": [["La", "1a", 0, 0, 0], ["Y", "1b", 0, 0, 0.5], ["Ga", "4h", "1/3", "2/3", 0.2657]]}}, "notes_on_the_results": {"notes": ["DFT reaches this structure both by itself and after a learned potential has taken the relaxation's first steps. No distortion of lower symmetry was looked for, except any that an order of spins or orbitals brings, so the crystal may be unstable against one.", "Another structure of this formula, one from Alexandria in space group I-4m2, lies 23 meV per atom above the crystal.", "No lower state came from starting with parallel or opposed spins."]}, "run_times": {"relaxation_and_ground_state": ["The learned potential PET-MAD, first guess at the structure, which DFT may not use (6 atoms): 10 s on 4 vCPUs (AMD EPYC).", "r²SCAN single point, 9 runs: from 7 s (6 atoms, 324 k-points, spin-polarised, light settings) to 18 s (6 atoms, 864 k-points) on 4 vCPUs (Intel Xeon), summing to 1.8 min.", "r²SCAN single point, 2 runs (12 atoms, 200 k-points, spin-polarised, light settings): 14 to 17 s each on 16 vCPUs (Intel Xeon).", "r²SCAN relaxation, 3 runs (6 atoms): from 7 s (196 k-points, 2 steps) to 21 s (196 k-points, 6 steps) on 4 vCPUs (Intel Xeon), summing to 39 s.", "r²SCAN single point with band energies (6 atoms, 405 k-points, bands at 158 k-points): 10 s on 4 vCPUs (Intel Xeon).", "Together these used 19 vCPU-minutes."]}}